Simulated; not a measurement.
{"material": "ZrO2 with Al on 12.5% of the cation sites and Nb on 12.5% of the cation sites, stress-free", "wanted": "its permittivity, stiffness and piezoelectric constants", "series": ["Fluorite oxides with 4 Al on cation sites and 4 Nb on cation sites, in a cell of 32 formula units, stress-free: the host changes", "ZrO2 with n Al on cation sites and n Nb on cation sites, in a cell of 32 formula units, stress-free: the number n changes", "ZrO2 with 4 X on cation sites and 4 Nb on cation sites, in a cell of 32 formula units, stress-free: the element X changes"], "method": "Plane-wave PAW DFT in our DFT code, at 0 K, in a neutral periodic cell of 32 formula units, Zr24Al4Nb4O64, with a smooth cutoff centred at 570 eV (510 in HSE06). Structures were searched with the learned potential PET-MAD, and relaxed on the forces of r²SCAN+rVV10. The cations are in one fixed quasi-random arrangement. The search for the tetragonal phase leans against forms in which Hf and Zr lose their eighth bond, so such a form can lie lower. The cell's edges are relaxed and its angles held, but for the monoclinic one. Values in r²SCAN, PBEsol, LDA and HSE06 are each relaxed again in that functional, on its own lattice. Gaps are between the last filled and the first empty level on four k-points that include Γ, after a search for lower electronic states. Optical permittivities and Born charges are by perturbation theory, on k-points that our DFT code refines. The ions' harmonic response, the stiffness and the Berry phases are by finite differences on the k-point (¼, ¼, ¼), and in HSE06 on those four points.", "definitions": "Permittivities are relative and at fixed strain, stiffnesses are at fixed field, and piezoelectric constants are the proper ones. All are those of one domain, with no part from moving walls, hopping defects or a change of phase. Axes 1, 2 and 3 are x, y and z, which lie along or near each cell's a, b and c. In the polar phase a is the long axis, and c points along the polarisation as counted from the fluorite structure. The tetragonal phase has a cell like the fluorite's, and its fourfold axis is that of its largest shift, which is usually a. d33f is along c, with the plane across it clamped. A mean is a third of the trace. The effective polar frequency is that at which one vibration with all the Born charges' strength would give the ions' part of the permittivity. The shifts are means along axis 3, for a field or a strain along it, and linearity is tested only there. Coordinations are Hoppe's effective ones.", "known_errors": ["Mean errors of r²SCAN+rVV10 against measurements at room temperature, with marks that were set beforehand: monoclinic and polar fluorites' static permittivity, 17% on 4 values (mark 25%); bulk yttria-stabilised zirconia's static permittivity, 21% on 4 values (mark 20%) and 44% on 1 change with doping, which misses; doped tetragonal and cubic films' static permittivity, 41% on 6 values (mark 25%), which misses; yttria-stabilised zirconia's optical permittivity, 9% on 1 value (mark 10%).", "For HfO2 and its alloys alone, the sizes were off by these amounts: static permittivity −31 to +145% (8 values).", "For ZrO2 and its alloys alone, the sizes were off by these amounts: static permittivity −11 to +27% (6 values); optical permittivity +9% (1 value).", "Laboratories differ by up to about half on these permittivities. Stiffnesses, piezoelectric constants, strained films and uncompensated vacancies weren't checked against measurements.", "Against denser k-meshes, in one or two doped cells, the semilocal permittivities, stiffnesses and e33 moved by 0.2% at most, and the shears' e by under 2%, but the one k-point splits tetragonal HfO2's two equal principal values by up to 6%.", "In 16 polar cells VASP, along our DFT code's patterns of shifts, differed on average by 2.9% in the ions' part of ε33, 3.7% in e33 and 0.6% in C33.", "In 3 doped hafnias, the standard deviation between two or three quasi-random arrangements was 0 to 2% in the monoclinic phase's mean static permittivity, 1 to 5% in the polar one's, 18 to 39% in the tetragonal one's and 7 to 43% in e33.", "In 5 doped zirconias, the standard deviation between two or three quasi-random arrangements was 0 to 1% in the monoclinic phase's mean static permittivity, 1 to 10% in the polar one's, 2 to 7% in the tetragonal one's and 3 to 32% in e33."], "doubts": ["Some of these results are doubtful; see the notes after them."], "phases": {"polar orthorhombic (Pca2₁)": {"mean_static_permittivity": {"r²SCAN+rVV10": 27.8, "r²SCAN": 30.9, "PBEsol": 28.3, "LDA": 27.0}, "static_permittivity_11_22_33": {"r²SCAN+rVV10": [20.1, 30.3, 33.0], "r²SCAN": [20.5, 34.6, 37.5], "PBEsol": [21.3, 31.0, 32.7], "LDA": [20.8, 29.3, 30.9]}, "mean_optical_permittivity": {"r²SCAN+rVV10": 4.99, "r²SCAN": 4.95, "PBEsol": 5.46, "LDA": 5.5}, "e33_C_per_m2": {"r²SCAN+rVV10": -1.83, "r²SCAN": -2.09, "PBEsol": -1.72, "LDA": -1.71}, "e31_C_per_m2": {"r²SCAN+rVV10": -3.05, "r²SCAN": -3.91, "PBEsol": -2.82, "LDA": -2.22}, "e32_C_per_m2": {"r²SCAN+rVV10": -2.24, "r²SCAN": -2.61, "PBEsol": -2.08, "LDA": -1.9}, "e15_C_per_m2": {"r²SCAN+rVV10": -0.51, "r²SCAN": -0.65, "PBEsol": -0.49, "LDA": -0.22}, "e24_C_per_m2": {"r²SCAN+rVV10": 0.78, "r²SCAN": 0.75, "PBEsol": 0.76, "LDA": 1.18}, "d33_pm_per_V": {"r²SCAN+rVV10": -2.9, "r²SCAN": -3.7, "PBEsol": -3.0, "LDA": -2.8}, "d31_pm_per_V": {"r²SCAN+rVV10": -11.6, "r²SCAN": -20.1, "PBEsol": -10.8, "LDA": -6.0}, "d32_pm_per_V": {"r²SCAN+rVV10": -2.4, "r²SCAN": -2.2, "PBEsol": -2.3, "LDA": -2.5}, "d15_pm_per_V": {"r²SCAN+rVV10": -11.5, "r²SCAN": -21.6, "PBEsol": -11.0, "LDA": -3.3}, "d24_pm_per_V": {"r²SCAN+rVV10": 9.6, "r²SCAN": 8.0, "PBEsol": 10.0, "LDA": 17.7}, "d33f_pm_per_V": {"r²SCAN+rVV10": -5.41, "r²SCAN": -6.18, "PBEsol": -5.46, "LDA": -4.76}, "C11_C22_C33_GPa": {"r²SCAN+rVV10": [241, 355, 349], "r²SCAN": [189, 343, 340], "PBEsol": [241, 343, 333], "LDA": [297, 358, 352]}, "C23_C13_C12_GPa": {"r²SCAN+rVV10": [122, 60, 94], "r²SCAN": [117, 40, 76], "PBEsol": [116, 61, 94], "LDA": [121, 77, 113]}, "C44_C55_C66_GPa": {"r²SCAN+rVV10": [70, 47, 85], "r²SCAN": [67, 33, 73], "PBEsol": [66, 47, 85], "LDA": [63, 56, 98]}, "Hill_bulk_and_shear_moduli_GPa": {"r²SCAN+rVV10": [159, 79], "r²SCAN": [137, 68], "PBEsol": [155, 77], "LDA": [174, 84]}, "gap_eV": {"r²SCAN+rVV10": 3.52, "r²SCAN": 3.58, "PBEsol": 3.1, "LDA": 3.0}, "lattice_constants_A": {"r²SCAN+rVV10": [5.309, 4.976, 5.041], "r²SCAN": [5.344, 4.986, 5.056], "PBEsol": [5.288, 4.97, 5.03], "LDA": [5.211, 4.935, 4.98]}, "no_value": {"HSE06": "It relaxed to a structure nearer to the tetragonal phase. It ended 0.34 Å rms from the pure tetragonal phase, with 1 atom over 0.7 Å from its sites, and 33% of the way to the polar phase."}, "what_explains_them_in_r²SCAN+rVV10": {"volume_per_cation_site_A3": 33.29, "density_g_per_cm3": 5.756, "by_element": {"Al": {"coordination": 5.4, "bond_A": 1.927, "bader_charge_e": 2.6, "mean_born_charge_e": 3.41, "shift_against_O_pm_per_MV_per_cm": 0.64, "shift_against_O_pm_per_percent_of_strain": -0.7}, "Zr": {"coordination": 6.3, "bond_A": 2.123, "bader_charge_e": 2.69, "mean_born_charge_e": 5.37, "shift_against_O_pm_per_MV_per_cm": 1.27, "shift_against_O_pm_per_percent_of_strain": -1.3}, "Nb": {"coordination": 5.8, "bond_A": 2.007, "bader_charge_e": 2.87, "mean_born_charge_e": 6.16, "shift_against_O_pm_per_MV_per_cm": 1.04, "shift_against_O_pm_per_percent_of_strain": -1.52}, "O": {"coordination": 3.0, "bond_A": 2.077, "bader_charge_e": -1.35, "mean_born_charge_e": -2.61}}, "largest_shear_stress_that_the_held_shape_leaves_GPa": 0.9, "anions'_mean_polar_shift_A": 0.207, "effective_polar_frequency_per_cm": 291, "ions'_part_of_the_permittivity_33": {"linear": 28.0, "between fields of ±1 MV/cm": 28.2}, "with_the_ions_clamped": {"e33_C_per_m2": 0.53, "C33_GPa": 440}, "ions'_part_of_e33_C_per_m2": {"linear": -2.36, "between strains of ±0.5%": -2.36}}}, "tetragonal (P4₂/nmc)": {"not_found": "It relaxed to a structure nearer to the polar phase. It ended 0.35 Å rms from the pure polar phase, with 5 atoms over 0.7 Å from its sites, and 48% of the way to the tetragonal phase."}, "monoclinic (P2₁/c)": {"mean_static_permittivity": {"r²SCAN+rVV10": 21.1, "r²SCAN": 21.2, "PBEsol": 21.8, "LDA": 20.5, "HSE06": 20.3}, "static_permittivity's_principal_values": {"r²SCAN+rVV10": [17.4, 21.9, 24.0], "r²SCAN": [17.4, 21.8, 24.3], "PBEsol": [18.0, 22.8, 24.7], "LDA": [16.9, 21.5, 23.2], "HSE06": [16.7, 20.9, 23.4]}, "mean_optical_permittivity": {"r²SCAN+rVV10": 4.9, "r²SCAN": 4.86, "PBEsol": 5.35, "LDA": 5.35, "HSE06": 4.53}, "Hill_bulk_and_shear_moduli_GPa": {"r²SCAN+rVV10": [191, 82]}, "gap_eV": {"r²SCAN+rVV10": 3.35, "r²SCAN": 3.44, "PBEsol": 2.9, "LDA": 2.86, "HSE06": 4.62}, "lattice_constants_A": {"r²SCAN+rVV10": [5.314, 5.069, 5.092], "r²SCAN": [5.337, 5.086, 5.101], "PBEsol": [5.29, 5.059, 5.098], "LDA": [5.233, 5.018, 5.069], "HSE06": [5.319, 5.076, 5.086]}, "what_explains_them_in_r²SCAN+rVV10": {"angles_deg": [90.0, 90.0, 98.2], "volume_per_cation_site_A3": 33.94, "density_g_per_cm3": 5.645, "by_element": {"Al": {"coordination": 5.2, "bond_A": 1.92, "bader_charge_e": 2.6, "mean_born_charge_e": 3.45, "shift_against_O_pm_per_MV_per_cm": 0.85}, "Zr": {"coordination": 6.5, "bond_A": 2.127, "bader_charge_e": 2.68, "mean_born_charge_e": 5.3, "shift_against_O_pm_per_MV_per_cm": 0.61}, "Nb": {"coordination": 6.1, "bond_A": 2.021, "bader_charge_e": 2.87, "mean_born_charge_e": 6.16, "shift_against_O_pm_per_MV_per_cm": 0.52}, "O": {"coordination": 3.2, "bond_A": 2.088, "bader_charge_e": -1.35, "mean_born_charge_e": -2.59}}, "largest_shear_stress_that_the_held_shape_leaves_GPa": 1.0, "effective_polar_frequency_per_cm": 341, "ions'_part_of_the_permittivity_33": {"linear": 16.9, "between fields of ±1 MV/cm": 16.9}}}}, "changes": {"from": "ZrO2, stress-free", "the polar phase's mean static permittivity": {"r²SCAN+rVV10": 2.8, "r²SCAN": 5.1, "PBEsol": 1.9, "LDA": 2.5, "methods_agree_on_the_sign": "yes"}, "the polar phase's e33, in C/m²": {"r²SCAN+rVV10": -0.17, "r²SCAN": -0.61, "PBEsol": -0.16, "LDA": 0.07, "methods_agree_on_the_sign": "no"}, "the polar phase's d33 with its plane clamped, in pm/V": {"r²SCAN+rVV10": -0.98, "r²SCAN": -2.28, "PBEsol": -1.17, "LDA": 0.0, "methods_agree_on_the_sign": "too close to tell"}, "the monoclinic phase's mean static permittivity": {"r²SCAN+rVV10": 1.3, "r²SCAN": 1.1, "PBEsol": 1.2, "LDA": 1.0, "HSE06": 1.1, "methods_agree_on_the_sign": "yes"}}, "r²SCAN+rVV10_structure_of_the_polar_phase": {"cell_A": [[10.618, 0.0, 0.0], [0.0, 9.953, 0.0], [0.0, 0.0, 10.082]], "fractional_positions": {"Al": "0.9653 0.9983 0.9940; 0.5308 0.7425 0.7223; 0.4719 0.5058 0.4847; 0.1917 0.2250 0.0038", "Zr": "0.9876 0.9896 0.5063; 0.0116 0.7635 0.7576; 0.0148 0.7626 0.2489; 0.9827 0.4940 0.9963; 0.9932 0.4941 0.5046; 0.0150 0.2499 0.7601; 0.0203 0.2505 0.2528; 0.7561 0.9877 0.7520; 0.7692 0.9919 0.2484; 0.7277 0.7587 0.9966; 0.7334 0.7479 0.4974; 0.7715 0.4942 0.2523; 0.7336 0.2549 0.0081; 0.7430 0.2543 0.4998; 0.4865 0.9974 0.9899; 0.4873 0.9841 0.5111; 0.5134 0.7608 0.2520; 0.4868 0.4954 0.9973; 0.5167 0.2626 0.7466; 0.2644 0.9963 0.7565; 0.2695 0.0055 0.2404; 0.2341 0.7604 0.0064; 0.2390 0.7623 0.5047; 0.2406 0.2608 0.5089", "Nb": "0.7668 0.4888 0.7492; 0.5180 0.2661 0.2596; 0.2892 0.5070 0.7438; 0.2683 0.4871 0.2479", "O": "0.8505 0.8548 0.8727; 0.8872 0.8526 0.6258; 0.8620 0.8561 0.3742; 0.9011 0.8696 0.1198; 0.9309 0.5869 0.8187; 0.8181 0.5846 0.5804; 0.9333 0.5964 0.3320; 0.8169 0.5963 0.0748; 0.8502 0.3604 0.8720; 0.9013 0.3584 0.6285; 0.8659 0.3590 0.3771; 0.8978 0.3588 0.1259; 0.9264 0.0891 0.8359; 0.8221 0.0919 0.5841; 0.9284 0.0958 0.3372; 0.8217 0.0932 0.0752; 0.5942 0.8696 0.8653; 0.6358 0.8747 0.6254; 0.6139 0.8979 0.3743; 0.6425 0.8956 0.1203; 0.6833 0.6435 0.8111; 0.5655 0.6398 0.5653; 0.6825 0.6594 0.3179; 0.5649 0.6582 0.0736; 0.6127 0.3940 0.8780; 0.6638 0.3762 0.6412; 0.5975 0.3933 0.3918; 0.6456 0.3930 0.1339; 0.6707 0.1433 0.8441; 0.5792 0.1475 0.5812; 0.6844 0.1687 0.3174; 0.5648 0.1627 0.0896; 0.3421 0.8765 0.8906; 0.3949 0.8446 0.6371; 0.3638 0.8668 0.3779; 0.3978 0.8685 0.1266; 0.4357 0.6149 0.8140; 0.3227 0.5886 0.5703; 0.4299 0.5937 0.3274; 0.3172 0.5894 0.0844; 0.3603 0.3759 0.8639; 0.4102 0.3728 0.6129; 0.3572 0.3643 0.3722; 0.4133 0.3731 0.1418; 0.4314 0.0992 0.8202; 0.3263 0.0934 0.5785; 0.4386 0.1121 0.3304; 0.3138 0.1128 0.0733; 0.0901 0.8861 0.9005; 0.1381 0.8912 0.6374; 0.1107 0.8824 0.3873; 0.1568 0.8729 0.1476; 0.1830 0.6402 0.8253; 0.0733 0.6589 0.5781; 0.1889 0.6405 0.3257; 0.0710 0.6461 0.0806; 0.0989 0.3626 0.9070; 0.1556 0.3955 0.6467; 0.1165 0.3914 0.3818; 0.1693 0.3602 0.1397; 0.1807 0.1519 0.8375; 0.0763 0.1555 0.5844; 0.1800 0.1510 0.3410; 0.0633 0.1288 0.0827"}}, "notes_on_the_results": {"doubts": ["The polar phase's softest strain has a modulus of 42 GPa in r²SCAN+rVV10, 28 GPa in r²SCAN, 41 GPa in PBEsol and 48 GPa in LDA, so the constants d that involve it are uncertain."]}, "run_times": ["one phase's search with PET-MAD, and its r²SCAN+rVV10 relaxations in our DFT code, 6 runs (96 atoms): 151 to 435 s each on 8 vCPUs (AMD EPYC).", "r²SCAN+rVV10 relaxations and responses to fields and strains, for 2 phases, in our DFT code (96 atoms): 1,789 s on 16 vCPUs (AMD EPYC).", "the phases relaxed again in r²SCAN, in our DFT code, with steps from PET-MAD (96 atoms): 136 s on 8 vCPUs (AMD EPYC).", "r²SCAN relaxations and responses to fields and strains, for 2 phases, in our DFT code (96 atoms): 1,026 s on 16 vCPUs (AMD EPYC).", "the phases relaxed again in PBEsol, in our DFT code, with steps from PET-MAD (96 atoms): 127 s on 8 vCPUs (AMD EPYC).", "PBEsol relaxations and responses to fields and strains, for 2 phases, in our DFT code (96 atoms): 974 s on 16 vCPUs (AMD EPYC).", "the phases relaxed again in LDA, in our DFT code, with steps from PET-MAD (96 atoms): 154 s on 8 vCPUs (AMD EPYC).", "LDA relaxations and responses to fields and strains, for 2 phases, in our DFT code (96 atoms): 1,323 s on 16 vCPUs (Intel Xeon).", "HSE06 relaxations and responses to fields and strains, for 2 phases, in our DFT code (96 atoms): 291 s on one H200."]}